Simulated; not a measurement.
{"material": "amorphous SiO₂/largely crystalline HfO₂ with an oxide layer of 75% Al and 25% Eu", "family": "dipole layers between amorphous silica and largely crystalline hafnia", "design": {"dopant": "Eu", "codopant": "Al", "share": 75}, "added_cations_1e14_per_cm2": {"Al": 5.44, "Eu": 1.81}, "method": "Learned potentials made this structure. NEP89 quenched the two films, and PET-MAD relaxed them, and then, with every mass set to 25 u, melted the middle of the stack at 5000 K, held it at 3200 K for 4.5 ps, cooled it to 1400 K in 9 ps and then to 100 K, and relaxed it. r²SCAN in VASP at 420 eV (PAW, Γ point, dipole correction) then relaxed it for up to 12 steps, towards 0.12 eV/Å. Atoms tagged 0 stayed where the potentials put them, and those tagged 2 moved as one body. A threshold shift is the vacuum step of a blank, which is the same stack with a layer of HfO₂, less this stack's. The learned potential is poor for open 4f shells, so it melted Y in place of Eu, and only the DFT relaxation tells the two apart. There Eu is trivalent, with its 4f electrons held in the core, so their levels are left out of the gap. Our DFT code has no PAW file of Eu, Gd or Yb with 4f in the core, so VASP calculated these cells. The undoped ones are our DFT code's.", "check_against_measurements": "This method missed its check: for six elements, differences between mean shifts were 0.32 V off, where 0.25 was allowed and predicting no change gives 0.44. That supports a large change's direction, and not its size. The other quantities are unchecked. Measured with Al alone, in other stacks: +40 mV for each 10¹⁴/cm² (Suarez-Segovia et al., IEEE Electron Device Letters), and +0.12 V for 0.56 nm of its oxide (Zheng et al., IEEE Transactions on Electron Devices, 2022). No measured shift was compared for Eu.", "limits": "There is no silicon channel, gate metal or fixed charge, and the layer was put at the interface by hand. The potentials have no explicit long-range electrostatics. PET-MAD's energies favour large dipoles more than r²SCAN's do, so it probably exaggerates differences between layers. The slab's free faces can set its gap. The melt's height is fixed by an assumed volume for each oxide, which the added thickness mostly repeats.", "note": "This is one small glass. Its step scatters from glass to glass by 0.6 to 1.2 V, depending on the layer, so only the mean of many is a prediction. A state's shares are of its weight inside VASP's PAW spheres, and another division would give other shares.", "zero_of_the_shifts": "The blank only adds HfO₂ to HfO₂, which should shift nothing, yet its vacuum step lies 0.26 ± 0.05 V from that of the stack with no layer, for an unknown cause. So the zero of these shifts is unsure by about that much, and those from the blank were mostly more negative than the measured ones.", "threshold_shift_of_all_cells_V": {"mean": 0.061, "standard_error": 0.088, "cells": 125, "mean_from_the_stack_with_no_layer": 0.329}, "r2SCAN": {"vacuum_step_hafnia_less_silica_eV": -1.006, "slab_gap_eV": 4.079, "highest_filled_state_shares": {"O": 0.92, "Si": 0.0, "Hf": 0.08, "Al": 0.0, "Eu": 0.0}, "lowest_empty_state_shares": {"O": 0.13, "Si": 0.0, "Hf": 0.86, "Al": 0.0, "Eu": 0.0}, "threshold_shift_V": -0.602, "largest_force_left_eV_per_angstrom": 0.105, "dopants": {"Al": {"effective_coordination_number": 3.93, "oxygen_bond_angstrom": 1.766, "share_of_its_oxygens_on_Si": 0.37, "share_of_its_oxygens_on_Hf": 0.58}, "Eu": {"effective_coordination_number": 5.25, "oxygen_bond_angstrom": 2.325, "share_of_its_oxygens_on_Si": 0.36, "share_of_its_oxygens_on_Hf": 0.73}}, "Si_O_Si_bridges": 39, "oxygens_on_one_Si": 17, "O_O_bonds": 0}, "structure_from_the_learned_potentials": {"cell_angstrom": [10.5, 10.5, 28.0], "elements": "O O O Si O Si O Si O O O Si Si O Si O Si O O Si O O O Si Si O O O Si Si O Si O Si O Si O Si O Si O O Si O Si O O O O Si O O O O O O O O O O Si O Si O Si O O O O O Si O Hf Hf O Hf O O O O O O Hf O Hf Hf O Hf O Hf O O O O O Hf Hf Hf O O Hf O Hf O O O O Hf Hf O O O Hf O O O Hf O O Hf O O O Hf O O O O O O Hf O Hf O O O Hf O O Hf O O Hf O Al O O Al Al Al O O O O O O Eu Al O O O Al Eu O", "tags": "11101001101000111110100100000011100101010110010010110101001111001000111022211212212212111122111211121212112121212212112221222121211121221212122111111111111111111111", "positions_angstrom": [[2.952, 5.734, 9.744], [3.49, 5.27, 12.634], [4.989, 0.229, 9.668], [3.048, 6.274, 8.239], [5.738, 5.827, 9.605], [3.704, 4.766, 5.774], [3.866, 1.414, 7.284], [6.462, 3.852, 13.231], [7.606, 0.465, 14.497], [5.513, 8.206, 5.159], [1.324, 7.847, 14.124], [8.765, 9.824, 6.092], [5.03, 0.634, 8.101], [2.208, 0.648, 5.335], [1.923, 9.337, 13.87], [6.594, 9.958, 11.829], [5.636, 7.227, 8.786], [1.043, 8.338, 9.651], [8.363, 1.607, 9.65], [8.962, 6.721, 6.283], [4.166, 9.026, 11.221], [8.94, 5.704, 7.562], [10.147, 10.12, 5.247], [3.062, 10.226, 11.156], [7.987, 1.631, 8.078], [7.657, 6.452, 5.312], [0.04, 3.918, 8.72], [5.44, 9.821, 7.209], [5.764, 9.775, 5.602], [8.961, 4.293, 8.359], [6.526, 5.22, 14.14], [5.614, 9.537, 10.64], [1.788, 4.035, 11.038], [3.611, 1.467, 5.684], [2.461, 5.691, 5.171], [5.399, 0.808, 17.095], [8.666, 0.412, 7.281], [9.573, 1.108, 10.575], [1.766, 6.825, 7.418], [1.121, 9.83, 8.971], [6.324, 6.992, 7.356], [7.974, 4.419, 9.605], [2.637, 5.423, 11.304], [6.371, 1.542, 8.151], [6.106, 6.777, 5.751], [9.2, 0.444, 11.951], [8.414, 3.063, 7.429], [5.112, 5.533, 5.348], [2.435, 10.472, 9.667], [1.471, 6.856, 5.808], [6.268, 8.433, 9.65], [9.967, 4.926, 11.309], [4.819, 0.511, 5.007], [0.886, 10.328, 14.571], [8.879, 8.308, 6.688], [6.413, 4.189, 11.649], [3.632, 4.993, 7.394], [3.628, 3.132, 5.361], [10.012, 7.962, 11.836], [10.394, 0.152, 9.573], [0.997, 8.065, 11.241], [7.619, 6.496, 11.215], [1.202, 9.896, 5.754], [1.726, 8.403, 5.274], [6.911, 5.234, 10.533], [1.096, 9.805, 7.358], [4.09, 7.516, 8.437], [7.354, 10.024, 5.275], [7.911, 3.108, 13.615], [10.41, 2.437, 11.022], [0.328, 3.866, 10.384], [10.402, 6.494, 5.541], [3.98, 9.376, 22.559], [9.237, 9.372, 22.571], [5.127, 0.623, 22.993], [4.041, 1.298, 13.893], [1.008, 4.513, 15.048], [0.2, 2.371, 21.174], [1.751, 9.38, 12.017], [5.452, 5.875, 21.174], [5.123, 4.126, 22.988], [6.708, 7.709, 19.205], [3.976, 5.873, 22.558], [7.983, 2.372, 20.988], [8.194, 2.194, 15.473], [1.318, 0.623, 21.456], [7.039, 4.131, 19.186], [0.273, 7.565, 17.598], [4.28, 4.269, 16.162], [8.011, 6.112, 18.899], [0.203, 9.373, 21.176], [7.978, 5.875, 20.987], [4.26, 1.465, 18.031], [1.38, 4.0, 18.992], [8.384, 10.023, 16.915], [1.313, 7.622, 21.452], [7.876, 6.104, 15.275], [5.3, 4.446, 17.738], [6.83, 5.899, 17.131], [2.687, 0.628, 22.932], [2.665, 2.312, 18.811], [10.38, 7.618, 22.986], [2.625, 5.742, 18.84], [5.122, 7.624, 22.99], [4.48, 6.295, 18.209], [10.075, 2.112, 14.881], [7.941, 0.624, 22.95], [5.392, 7.736, 16.978], [3.977, 2.373, 22.561], [6.68, 1.991, 17.123], [2.726, 5.87, 20.969], [9.65, 5.507, 17.98], [1.314, 4.121, 21.454], [2.732, 9.384, 20.971], [4.99, 0.762, 15.574], [5.458, 9.376, 21.179], [8.002, 2.182, 18.881], [8.9, 4.382, 15.6], [2.683, 4.125, 22.927], [9.235, 2.369, 22.571], [0.198, 5.87, 21.171], [9.156, 7.876, 18.773], [7.937, 7.624, 22.944], [6.568, 4.124, 21.47], [10.38, 4.12, 22.988], [9.33, 0.594, 19.018], [2.73, 2.371, 20.97], [1.193, 1.83, 17.096], [2.684, 7.625, 22.922], [1.549, 0.771, 19.394], [7.82, 9.507, 18.765], [1.468, 7.337, 19.285], [9.232, 5.87, 22.57], [6.776, 0.673, 19.39], [7.937, 4.123, 22.944], [7.987, 9.381, 20.988], [0.165, 4.17, 16.872], [10.384, 0.62, 22.991], [0.687, 9.433, 17.356], [6.572, 0.625, 21.473], [6.898, 7.968, 15.613], [5.457, 2.374, 21.18], [6.567, 7.624, 21.471], [9.599, 7.329, 15.82], [1.131, 1.387, 15.314], [3.928, 3.981, 19.071], [5.751, 9.727, 17.533], [7.979, 10.202, 12.867], [7.93, 9.396, 15.39], [10.058, 7.726, 14.129], [8.721, 8.878, 13.869], [9.182, 2.709, 17.364], [3.416, 9.78, 14.018], [4.074, 7.298, 15.724], [9.285, 6.148, 13.568], [1.601, 5.914, 17.087], [10.098, 3.92, 13.53], [0.379, 0.438, 18.139], [5.32, 2.822, 13.619], [2.469, 2.159, 14.562], [1.646, 6.68, 11.642], [9.186, 6.422, 11.81], [3.094, 5.532, 14.84], [3.42, 1.031, 11.95]]}, "structure_after_r2SCAN": {"cell_angstrom": [10.5, 10.5, 28.0], "elements": "O O O Si O Si O Si O O O Si Si O Si O Si O O Si O O O Si Si O O O Si Si O Si O Si O Si O Si O Si O O Si O Si O O O O Si O O O O O O O O O O Si O Si O Si O O O O O Si O Hf Hf O Hf O O O O O O Hf O Hf Hf O Hf O Hf O O O O O Hf Hf Hf O O Hf O Hf O O O O Hf Hf O O O Hf O O O Hf O O Hf O O O Hf O O O O O O Hf O Hf O O O Hf O O Hf O O Hf O Al O O Al Al Al O O O O O O Eu Al O O O Al Eu O", "tags": "11101001101000111110100100000011100101010110010010110101001111001000111022211212212212111122111211121212112121212212112221222121211121221212122111111111111111111111", "positions_angstrom": [[2.925, 5.726, 9.726], [3.442, 5.262, 12.58], [4.965, 0.179, 9.648], [3.048, 6.274, 8.239], [5.668, 5.747, 9.527], [3.704, 4.766, 5.774], [3.866, 1.414, 7.284], [6.227, 3.714, 13.113], [7.345, 0.343, 14.408], [5.513, 8.206, 5.159], [1.144, 7.689, 14.078], [8.765, 9.824, 6.092], [5.03, 0.634, 8.101], [2.208, 0.648, 5.335], [1.755, 9.182, 13.822], [6.536, 9.932, 11.777], [5.627, 7.186, 8.777], [0.794, 8.279, 9.605], [8.351, 1.589, 9.649], [8.962, 6.721, 6.283], [4.146, 8.922, 11.208], [8.94, 5.704, 7.562], [10.147, 10.12, 5.247], [2.985, 10.056, 11.146], [7.987, 1.631, 8.078], [7.657, 6.452, 5.312], [0.04, 3.918, 8.72], [5.44, 9.821, 7.209], [5.764, 9.775, 5.602], [8.961, 4.293, 8.359], [6.336, 5.093, 13.999], [5.569, 9.48, 10.605], [1.767, 3.983, 10.992], [3.611, 1.467, 5.684], [2.461, 5.691, 5.171], [5.12, 0.664, 17.008], [8.666, 0.412, 7.281], [9.544, 1.09, 10.591], [1.766, 6.825, 7.418], [1.057, 9.765, 8.957], [6.324, 6.992, 7.356], [7.939, 4.388, 9.582], [2.581, 5.386, 11.262], [6.371, 1.542, 8.151], [6.106, 6.777, 5.751], [9.154, 0.384, 11.943], [8.414, 3.063, 7.429], [5.112, 5.533, 5.348], [2.441, 10.236, 9.627], [1.471, 6.856, 5.808], [6.269, 8.374, 9.648], [9.914, 4.92, 11.237], [4.819, 0.511, 5.007], [0.671, 10.162, 14.46], [8.879, 8.308, 6.688], [6.242, 4.02, 11.519], [3.632, 4.993, 7.394], [3.628, 3.132, 5.361], [9.875, 7.866, 11.836], [10.442, 0.224, 9.582], [0.836, 7.965, 11.186], [7.45, 6.365, 11.24], [1.202, 9.896, 5.754], [1.726, 8.403, 5.274], [6.796, 5.118, 10.484], [1.096, 9.805, 7.358], [4.09, 7.516, 8.437], [7.354, 10.024, 5.275], [7.643, 2.928, 13.521], [10.324, 2.45, 11.073], [0.299, 3.847, 10.372], [10.402, 6.494, 5.541], [3.63, 9.216, 22.38], [8.887, 9.212, 22.392], [4.777, 0.464, 22.814], [3.798, 1.212, 13.819], [0.725, 4.305, 15.008], [-0.15, 2.212, 20.996], [1.647, 9.233, 11.963], [5.102, 5.715, 20.995], [4.773, 3.966, 22.81], [6.381, 7.554, 19.034], [3.626, 5.713, 22.38], [7.633, 2.212, 20.809], [7.914, 2.057, 15.397], [0.968, 0.464, 21.278], [6.7, 3.974, 19.044], [-0.026, 7.416, 17.492], [4.071, 4.118, 16.012], [7.703, 5.969, 18.746], [-0.147, 9.213, 20.997], [7.628, 5.715, 20.809], [3.942, 1.261, 17.937], [1.05, 3.842, 18.809], [8.108, 9.937, 16.797], [0.963, 7.462, 21.274], [7.648, 5.956, 15.169], [5.013, 4.302, 17.62], [6.545, 5.735, 16.998], [2.337, 0.468, 22.753], [2.34, 2.138, 18.654], [10.03, 7.458, 22.808], [2.328, 5.582, 18.687], [4.772, 7.464, 22.811], [4.18, 6.129, 18.084], [9.769, 1.893, 14.798], [7.591, 0.464, 22.771], [5.152, 7.581, 16.893], [3.627, 2.213, 22.382], [6.382, 1.861, 17.029], [2.376, 5.71, 20.791], [9.346, 5.361, 17.866], [0.964, 3.962, 21.275], [2.382, 9.224, 20.792], [4.736, 0.678, 15.48], [5.108, 9.216, 21.001], [7.684, 2.021, 18.751], [8.611, 4.21, 15.505], [2.333, 3.965, 22.748], [8.885, 2.209, 22.392], [-0.152, 5.71, 20.992], [8.815, 7.722, 18.604], [7.587, 7.464, 22.766], [6.218, 3.964, 21.291], [10.03, 3.96, 22.81], [9.005, 0.437, 18.912], [2.38, 2.211, 20.792], [0.897, 1.672, 16.967], [2.334, 7.466, 22.743], [1.208, 0.616, 19.242], [7.516, 9.363, 18.619], [1.154, 7.174, 19.149], [8.882, 5.71, 22.391], [6.45, 0.52, 19.233], [7.587, 3.963, 22.765], [7.637, 9.221, 20.81], [-0.126, 4.008, 16.802], [10.034, 0.461, 22.812], [0.379, 9.275, 17.232], [6.222, 0.465, 21.295], [6.67, 7.812, 15.53], [5.107, 2.214, 21.002], [6.217, 7.465, 21.292], [9.356, 7.166, 15.731], [0.856, 1.234, 15.192], [3.578, 3.814, 18.876], [5.504, 9.576, 17.393], [7.888, 10.148, 12.821], [7.643, 9.272, 15.288], [9.861, 7.617, 14.071], [8.541, 8.786, 13.819], [8.896, 2.555, 17.272], [3.236, 9.671, 13.95], [3.82, 7.218, 15.651], [9.089, 6.03, 13.51], [1.31, 5.793, 16.964], [9.859, 3.721, 13.412], [0.035, 0.282, 17.995], [5.044, 2.73, 13.493], [2.173, 2.017, 14.411], [1.532, 6.601, 11.565], [9.037, 6.336, 11.772], [2.817, 5.444, 14.76], [3.277, 0.913, 11.879]]}, "run_times": ["melt and quench of 2 cells with the learned potential PET-MAD, 64 runs (164 atoms): 3,118 to 6,490 s each on 4 vCPUs (AMD EPYC).", "r²SCAN relaxation in VASP, 128 runs (164 atoms): 824 to 10,440 s each on 16 vCPUs (AMD EPYC, Intel Xeon).", "HSE06 single point in VASP, 4 runs (164 atoms): 1,146 to 2,116 s each on 16 vCPUs (AMD EPYC)."]}